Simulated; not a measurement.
{"formula": "Sr3ThS7", "space_group": "Imm2", "property": "spin–orbit splittings at the band edges", "method": {"name": "r²SCAN with spin–orbit coupling", "program": "dft", "known_error": "In our tests on 11 semiconductors with no atom heavier than tellurium, r²SCAN's split-off energies were typically 5% under the measured ones (in Carrier and Wei, arXiv:cond-mat/0403409), while its gaps are usually too narrow, and its spin splittings have had only one test against measurement (Sakano et al., arXiv:1205.3005)."}, "notes": ["The bands, and so the gap, were made self-consistent with spin–orbit coupling, with no atom moved.", "Coordinates of k are in the reciprocal axes of the conventional cell.", "The remaining notes are on the crystal's structure and ground state.", "The gap in r²SCAN+rVV10 is typically 20 to 30% too narrow, by our tests."], "values": {"r²SCAN_gap_without_the_coupling_eV": 1.79, "r²SCAN_gap_with_the_coupling_eV": 1.78, "valence_top_at": "near k = (0.52, 0, 0)", "conduction_bottom_at": "zone-boundary point k = (0.5, 0.5, 0)", "valence_spin_splitting_meV": 9, "conduction_spin_splitting_meV": 0, "conduction_spin_splitting_coefficient_α_eV_Å": "under 0.05"}, "structure": {"cell": {"a": 5.477, "b": 11.603, "c": 8.853}, "sites": [["Sr", "2a", 0, 0, 0], ["Sr", "4d", 0, 0.2625, 0.2959], ["Th", "2b", 0, 0.5, 0.9072], ["S", "2a", 0, 0, 0.3404], ["S", "4c", 0.3083, 0, 0.7114], ["S", "4d", 0, 0.2616, 0.9508], ["S", "4d", 0, 0.4097, 0.6006]], "relaxed_in": "r²SCAN+rVV10", "starting_structure": "a calculated one, made by putting other elements into a structure from the Materials Project or the Crystallography Open Database and relaxing it with the learned potential PET-OMat"}, "ground_state": {"method": "r²SCAN+rVV10", "program": "dft", "energy_above_hull_meV_per_atom": 13, "magnetic_order": "none"}, "notes_on_the_results": {"notes": ["Without the coupling, neither edge is a threefold level that lies clear of the other bands, so no split-off energy is given.", "Spins at the valence edge: the band's two branches lie 8.9 meV apart. The edge is a valley away from the k-points at which time reversal makes them meet, so it has no linear coefficient.", "Spins at the conduction edge: the band's two branches lie within 1 meV of each other. Near the zone-boundary point k = (0.5, 0.5, 0) they have no splitting that is linear in k, or one with a coefficient under 0.05 eV Å. The fit gives about 0.014, which is too small to be resolved here."]}, "run_times": {"this_property": ["r²SCAN single point, 2 runs (11 atoms): 8 s (45 k-points) and 17 s (192 k-points) on 4 vCPUs (Intel Xeon).", "r²SCAN single point with band energies, 2 runs (11 atoms, 45 k-points): 14 s (bands at 28 k-points) and 30 s (bands at 56 k-points) on 4 vCPUs (Intel Xeon).", "r²SCAN+SOC single point with band energies (11 atoms, 45 k-points, with a search for the band edges over many further k-points): 70 s on 16 vCPUs (Intel Xeon).", "Together these used 23 vCPU-minutes."]}}